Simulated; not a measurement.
{"molecule": "TaCl(OH)", "what": "The cross section and rate for the ionisation of chloro(hydroxo)tantalum by electrons, with its polarisability, in the gas", "formula": "HClOTa", "ligands": {"OH": "hydroxo"}, "about": "Each species is calculated as one molecule in vacuum, in its lowest form found. Molecules are chosen to fill series, and some have never been made.", "series": ["The ions of MCl(OH), in the gas", "The ions of Ta(OH)X, in the gas", "The ions of TaClX, in the gas", "The ions of TaClₙ(OH), in the gas", "The ions of TaCl₂₋ₙ(OH)ₙ, in the gas"], "method": {"structure": "The lowest form found of the neutral, a quartet, from starts that the learned potential OrbMol-v2 proposed. It was relaxed in ωB97X-D3(BJ), in PySCF.", "cross_section": "The binary-encounter-Bethe (BEB) model of Kim and Rudd (Phys. Rev. A 50, 3954), a formula with no fitted constant, on the binding and kinetic energies of Hartree–Fock orbitals from PySCF 2.15.1. Those are in def2-TZVP. The level with the largest share (100%) of the orbital that ωB97X-D3(BJ)'s ion lacks is moved to ωB97M-V's vertical ionisation energy, as is any that lies above that, and the others keep Hartree–Fock's energies, which are often too deep. The rates depend strongly on those levels, so they're rougher than the peak. It's the total over all the ions that a collision gives, but leaves out excitation followed by autoionisation. Orbitals of like energies are listed together. Atoms beyond Ne have that basis uncontracted, and SBKJC core potentials, after Huo and Kim (Chem. Phys. Lett. 319, 576). Ionisation from those cores is left out.", "on_G₀W₀'s_levels": "The same sum, on ωB97X-D3(BJ)'s orbitals in that basis, with their binding energies from PySCF's G₀W₀ (density-fitted, by analytic continuation), and with no level moved. Each estimates a band of the photoelectron spectrum, without spin–orbit coupling, though beyond about 20 eV a real band often breaks up into satellites. Levels that DFT puts deeper than 40 eV only keep DFT's energies, and are marked so. A level's make-up is Löwdin's, in the free atoms' orbitals. Each spin has levels of its own, which only roughly stand for the ion's multiplets.", "dipole_and_polarisability": "ωB97M-V without its VV10 term, in PySCF, with all electrons in x2c-TZVPPall and diffuse functions. The polarisability is the electronic part alone, from the dipole in small static fields."}, "checks_against_measurements": ["On 1 measured peak cross section of a transition metal's compound, BEB on Hartree–Fock's levels is off by 0.30 Å² (2.0%), but that is too few to judge. BEB on G₀W₀'s levels is off by 9.7%.", "The rates, and the cross sections away from the peak, aren't checked.", "On 23 measured first photoelectron bands of transition metals' compounds (mostly closed shells), G₀W₀ is off by a mean of 0.25 eV (2.6%) and at most 0.7 eV, which passes the limit of 5% that was set beforehand. Their deeper levels aren't checked.", "On 16 measured polarisabilities (of hydrides, halides, three metallocenes and OsO4), ωB97M-V is off by a mean of 0.31 Å³ (3.6%), which passes the limit of 6% that was set beforehand, as do its trends. It had no case like this one, so this counts as unchecked."], "doubts": ["Some of these results are doubtful; see the notes after them."], "vertical_ionisation_energy_eV": {"ωB97M-V": 7.54, "PBE0-D3(BJ)": 7.63, "r²SCAN-D4": 7.58, "B2GP-PLYP-D3(BJ)": 7.47, "CCSD(T)": 7.55}, "Hartree–Fock_orbitals_[binding_eV,kinetic_eV,electrons]": [[8.8, 21.3, 1], [8.9, 38.6, 2, "moved to the ionisation energy"], [12.3, 22.9, 4], [13.4, 27.4, 2], [14.1, 53.5, 2], [14.5, 57.2, 2], [19.5, 53.8, 2], [28.6, 15.8, 2], [35.6, 74.6, 2], [46.5, 47.7, 2], [48.8, 45.8, 1], [50.6, 45.6, 3], [86.5, 36.1, 1], [88.8, 35.4, 1], [559.6, 794.4, 2]], "BEB_cross_section_Å²": {"8 eV": 0.102, "10 eV": 0.714, "12 eV": 1.36, "15 eV": 2.81, "20 eV": 5.23, "30 eV": 8.15, "50 eV": 10.2, "70 eV": 10.5, "100 eV": 10.1, "200 eV": 7.95, "500 eV": 4.65, "1000 eV": 2.82}, "its_peak": {"eV": 68, "Å²": 10.5}, "BEB_rate_coefficient_for_Maxwellian_electrons_m³_per_s": {"kT = 2 eV": {"value": 7.9e-16, "with_the_methods'_highest_and_lowest_ionisation_energies": [7.6e-16, 8.2e-16]}, "kT = 3 eV": {"value": 4.4e-15, "with_the_methods'_highest_and_lowest_ionisation_energies": [4.3e-15, 4.5e-15]}, "kT = 5 eV": {"value": 2.1e-14, "with_the_methods'_highest_and_lowest_ionisation_energies": [2.1e-14, 2.2e-14]}, "kT = 10 eV": {"value": 8.9e-14, "with_the_methods'_highest_and_lowest_ionisation_energies": [8.8e-14, 9e-14]}}, "on_G₀W₀'s_levels": {"G₀W₀_levels_[binding_eV,kinetic_eV,electrons,make-up]": [[7.4, 38.1, 2, "98% Ta 5d"], [8.4, 21.2, 1, "61% Ta 6s, 38% Ta 5d"], [11.8, 24.8, 4, "89% Cl 3p"], [12.7, 28.3, 2, "86% Cl 3p"], [13.0, 54.6, 4, "83% O 2p"], [18.0, 54.9, 2, "67% O 2p"], [24.2, 15.9, 2, "90% Cl 3s"], [30.9, 75.4, 2, "73% O 2s"], [43.2, 47.2, 2, "100% Ta 5p", "DFT's"], [45.2, 45.9, 4, "98% Ta 5p", "DFT's"], [78.9, 36.4, 2, "99% Ta 5s", "DFT's"], [523.4, 793.8, 2, "100% O 1s", "DFT's"]], "BEB_cross_section_Å²": {"8 eV": 0.135, "10 eV": 0.825, "12 eV": 1.55, "15 eV": 3.36, "20 eV": 5.98, "30 eV": 9.1, "50 eV": 11.3, "70 eV": 11.6, "100 eV": 11.1, "200 eV": 8.65, "500 eV": 5.04, "1000 eV": 3.05}, "its_peak": {"eV": 66, "Å²": 11.6}, "BEB_rate_coefficient_for_Maxwellian_electrons_m³_per_s": {"kT = 2 eV": 9.3e-16, "kT = 3 eV": 5.1e-15, "kT = 5 eV": 2.4e-14, "kT = 10 eV": 1e-13}, "agreement": "Its first level, at 7.42 eV, is 4% below ωB97M-V's vertical ionisation energy without its spin–orbit shift. Its peak is 10% above that on Hartree–Fock's levels, and its rate at kT = 3 eV is 16% above theirs."}, "in_ωB97M-V": {"dipole_moment_D": 3.1, "mean_polarisability_Å³": 10.2}, "atoms_in_ωB97X-D3(BJ)_Å": "Ta 0.000 0.000 0.000; Cl 1.882 -0.865 -1.053; O -1.532 0.655 0.866; H -2.316 0.963 1.312", "notes_on_the_results": {"doubts": ["The methods disagree on the spin of TaCl(OH): the doublet is lower in ωB97M-V, by up to 0.12 eV. The relaxed TaCl(OH) is taken as the quartet in every method."]}, "run_times": ["ωB97X-D3(BJ) relaxations of a neutral species, with its vibrations, and its single points in four functionals and with spin–orbit coupling, and its ions at that structure, its Hartree–Fock orbitals and its dipole in small fields, in PySCF (4 atoms): 672 s on 4 vCPUs (AMD EPYC).", "ωB97X-D3(BJ) single points of a neutral and its cation, with the neutral's Hartree–Fock orbitals and G0W0 levels, in PySCF (4 atoms): 20 s on 4 vCPUs (AMD EPYC)."]}